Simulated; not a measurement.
{"formula": "V3B2", "space_group": "P4/mbm", "property": "surface energy and work function", "of": {"face": "(2 0 1)", "termination": "B, with V at 0.16 Å beneath it as cut"}, "method": {"name": "r²SCAN on a slab", "program": "dft", "known_error": "In our r²SCAN tests, work functions were 0.2 eV too low on average and up to 0.7 (37 faces of 16 crystals), and five elements' mean surface energies within 21% of measurement; compounds' are untested."}, "notes": ["The surface stress is rough: in our test on one face of a metal, it went from 0.8 to 1.9 N/m with the mesh and the thickness.", "The cut breaks 42.3 V–V (2.58 to 3.01 Å) and 33.9 V–B (2.26 to 2.31 Å) bonds per nm², for the two new faces together.", "The slab is bare and stoichiometric. A learned potential (PET-OMat) chose its cut and starting positions, from which r²SCAN relaxed it. A reconstruction may have been missed, and no other thickness was tried."], "structure": {"cell": {"a": 5.701, "c": 3.007}, "sites": [["V", "2a", 0, 0, 0], ["V", "4h", 0.1783, 0.6783, 0.5], ["B", "4g", 0.3892, 0.8892, 0]], "relaxed_in": "r²SCAN", "starting_structure": "a measured one from the Crystallography Open Database", "slab": {"atoms": 50, "thickness_A": 10.3, "surface_cell": {"a": 5.7, "b": 8.29, "gamma": 90.0}}}, "values": {"surface_energy_J_per_m2": 3.49, "work_function_eV": 4.52, "tensile_surface_stress_averaged_over_directions_N_per_m": 3.4, "outer_atoms_move_out_from_slab_middle_A": {"B": -0.07}}, "ground_state": {"method": "r²SCAN", "program": "dft", "energy_above_hull_meV_per_atom": 0, "magnetic_order": "none"}, "run_times": {"this_property": ["The learned potential PET-OMat, first guess at the structure, which DFT may not use (10 atoms): 14 s on 4 vCPUs (AMD EPYC).", "The learned potential PET-OMat, screening and relaxations of candidate slabs, 3 runs (at most 112 atoms): from 39 s (1 face) to 2.8 min (11 faces) on 16 vCPUs (AMD EPYC), summing to 4.1 min.", "r²SCAN relaxation in a fixed cell, 4 runs (cell with vacuum): from 80 s (30 atoms, 60 k-points, 5 steps) to 13 min (60 atoms, 48 k-points, 5 steps) on 16 vCPUs, summing to 19 min.", "r²SCAN single point, 8 runs: from 7 s (10 atoms, 2,160 k-points) to 75 s (60 atoms, 90 k-points, cell with vacuum) on 16 vCPUs (AMD EPYC), summing to 4.3 min.", "Together these used 7.4 vCPU-hours.", "These runs were for 4 cuts of its faces together."]}}